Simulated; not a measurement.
{"formula": "SrMgRh", "space_group": "Pnma", "property": "optical response and colour of a metal", "method": {"name": "r²SCAN", "program": "dft", "known_error": "In our tests on 21 metals, its reflectance near 633 nm missed the measured one by 4 percentage points in the median, but by 19 to 28 in copper, TiN and AuAl₂, and in an earlier test by 38 in VN."}, "notes": ["The spectrum is that of independent particles, without local fields or spin–orbit coupling. The free electrons' damping isn't calculated, but taken as 0.1 eV. The transitions between bands are smeared by 0.1 eV, and their lifetimes, which would smooth peaks and dips, are left out.", "A reflectance is a flat surface's at normal incidence, and the colour is that of its mirror reflection in daylight. They and ε are means over polarisations. The film is free-standing and has that mean ε, and the sunlight is AM1.5G. The sphere is far smaller than the wavelength, and a value for a range is a mean over photon energy. The dip is the lowest clear local minimum from 390 to 750 nm, and its place is only rough.", "The lowest plasmon is taken as the first energy at which ε₁ rises through zero with an ε₂ under 2, or under 5 if that zero is sharp. The strongest peak of energy loss can lie far higher."], "structure": {"cell": {"a": 7.497, "b": 4.332, "c": 8.622}, "sites": [["Sr", "4c", 0.0258, 0.25, 0.1754], ["Mg", "4c", 0.1347, 0.25, 0.556], ["Rh", "4c", 0.2814, 0.25, 0.8756]], "relaxed_in": "r²SCAN", "starting_structure": "a calculated one from the Alexandria database"}, "values": {"unscreened_plasma_energy_of_free_electrons_eV": 3.1, "least_unscreened_plasma_energy_over_polarisations_eV": 2.83, "polarisation_of_plasmon_and_onset": "along c", "lowest_plasmon_eV": 6.83, "interband_onset_eV": null, "reflectance_percent": {"450 nm": 55, "550 nm": 53, "633 nm": 54, "650 nm": 54}, "permittivity_at_633_nm": {"ε1": -2.8, "ε2": 16}, "dip_in_reflectance": {"wavelength_nm": 400, "reflectance_percent": 50}, "interband_ε2": {"0.5 eV": 59, "0.75 eV": 32, "1 eV": 25, "1.25 eV": 27, "1.5 eV": 22, "2 eV": 16, "3 eV": 9.3, "5 eV": 3.0}, "plasmonic_quality_−ε1/ε2_at_633_nm": 0.17, "colour_CIELAB": {"L*": 78, "a*": 0, "b*": -1, "C*": 1}, "sunlight_absorbed_by_an_opaque_piece_percent": 42, "daylight_through_a_10_nm_film_percent": 28, "width_of_hyperbolic_range_eV": 0.0, "absorption_of_a_small_sphere_in_water_um2_per_um3": {"400 to 700 nm": 21, "700 to 1350 nm": 6.1}, "mean_interband_ε2_from_800_to_2500_nm": 31}, "ground_state": {"method": "r²SCAN", "program": "dft", "energy_above_hull_meV_per_atom": 33, "magnetic_order": "none"}, "notes_on_the_results": {"notes": ["The free electrons' plasma energy is 3.10 eV (3.1 along a, 2.8 along b and 3.4 along c). The plasmon is given for light polarised along c, where the crystal conducts best. With the transitions between bands, the lowest plasmon lies at 6.83 eV, where that polarisation's ε₁ rises through zero and ε₂, with the free electrons' part, is 1.6. By axis, the lowest plasmons are: 6.90 eV (a zero at 0.91 eV is too damped) along a, 6.57 eV (a zero at 0.93 eV is too damped) along b and 6.83 eV along c.", "For light polarised along c, the ε₂ of the transitions between bands is already over 1 at 0.3 eV, the lowest energy that is looked at, so no onset is given. A clear window, in which it stays under 1 just above the plasmon, is looked for only where the plasmon lies under 5 eV.", "At 633 nm, depending on the polarisation, it reflects 56% along a, 51% along b and 55% along c, a contrast of 5 points.", "The absorption of a small sphere of it in water has no strong, clear peak between 0.5 and 5 eV, but rises to 157 μm² per μm³ by 5 eV. The sphere's plasmon needs ε₁ near −3.5 and a small ε₂.", "From 0.91 eV to 1.25 eV, ε₁ is negative for one polarisation and positive for another, and that is the widest of several such stretches. But to count as hyperbolic it has to be larger in size than ε₂ in both, and no such range is 0.05 eV wide. Within that stretch it comes nearest at 1.08 eV, where ε is 3.1 + 28i along a, 4.2 + 29i along b and −4.8 + 23i along c."]}, "run_times": {"this_property": ["r²SCAN single point with independent-particle optics (12 atoms, 224 k-points, 112-point k-mesh for the optics, 195 bands, k·p interpolation between the k-points): 2.2 min on 4 vCPUs (AMD EPYC)."]}}